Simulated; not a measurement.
{"formula": "NaYbS2", "space_group": "R-3m", "property": "relaxed structure and ground state", "method": {"name": "vdW-DF2", "program": "VASP 6.6.1", "in_general": "The crystal is relaxed with density functional theory in VASP, a plane-wave PAW code, using vdW-DF2, a nonlocal van der Waals functional, with spin. DFT starts from a learned potential's guess (PET-MAD or PET-OMat) where that lies near the starting structure, and from the starting structure too where the guess goes far. A few collinear magnetic orders are tried wherever a moment survives, and the relaxation keeps the starting symmetry unless such an order lowers it. All this is at 0 K, for perfectly ordered crystals, without zero-point energy, spin–orbit coupling or a Hubbard U. VASP gives the energies, forces and stresses, and our own optimiser moves the atoms and the cell, with the stress corrected for the finite cutoff.", "caveats": ["The ground state's runs didn't search the filling of the open d or f shell, so a state of lower energy, perhaps with a gap, may have been missed."]}, "notes": ["Yb's 4f electrons are in the valence. Functionals often place such levels poorly, and we haven't tested vdW-DF2 on them."], "caution": "Some of these results are doubtful; see the notes after them.", "values": {"volume_Å3_per_atom": 23.6, "density_g_per_cm3": 4.58, "formation_energy_eV_per_atom": -1.755, "band_gap_eV": 0.0, "magnetic_order": "ferromagnetic", "net_spin_moment_μB_per_formula_unit": 0.77, "largest_atomic_spin_moment_μB": 0.52}, "structure": {"cell": {"a": 4.045, "c": 19.988}, "sites": [["Na", "3a", 0, 0, 0], ["Yb", "3b", 0, 0, 0.5], ["S", "6c", 0, 0, 0.2429]], "relaxed_in": "vdW-DF2", "starting_structure": "a measured one from the Crystallography Open Database", "before_relaxation": {"space_group": "R-3m", "cell": {"a": 3.901, "c": 19.736}, "sites": [["Na", "3a", 0, 0, 0], ["Yb", "3b", 0, 0, 0.5], ["S", "6c", 0, 0, 0.2428]]}}, "measured": ["Measured at 293 K: a = 3.901 Å and c = 19.736 Å (Schleid and Lissner, European Journal of Solid State and Inorganic Chemistry 30, 829, 1993; COD 4030532). The relaxed volume is 8.9% larger. In the measured cell, the relaxed fractional coordinates put every atom within 0.01 Å of its measured place."], "notes_on_the_results": {"notes": ["Relaxed NaYbS₂: space group R-3m, 4 atoms in the primitive cell, 23.60 Å³ per atom, 4.58 g/cm³", "Neighbours: Na has 6 S at 2.95 Å [NaS₆ octahedron, angles 86 to 94°]. Yb has 6 S at 2.79 Å [YbS₆ octahedron]. S has 3 Yb at 2.79 Å and 3 Na at 2.95 Å.", "DFT ends in this structure both from the starting structure and from a learned potential's guess.", "Formation energy: −1.755 eV per atom, from bcc Na (space group Im-3m), fcc Yb (space group Fm-3m) and orthorhombic S₈ (space group Fddd).", "Magnetism: undecided, since the lowest states are too close to rank with confidence. One has opposed spins and no net moment, and the results here are for another, which is ferromagnetic, with a net moment of 0.77 μB per formula unit (μ₀M = 0.095 T). The moments within atomic spheres, whose radii are about 0.4 of each atom's shortest bond and so grow with it, are Yb 0.52, S 0.10 μB.", "This is the lowest state found from 14 collinear starts. On the structure relaxed from parallel spins, rougher runs with fewer k-points give the states these energies in meV per Yb, by the share of Yb–Yb pairs that are opposed: 2/3 at 4.05 Å, 2/3 at 7.01 Å and half at 7.07 Å, −3.7; 2/3 at 4.05 Å, 2/3 at 7.01 Å and 2/3 at 7.07 Å, −3.5; 2/3 at 4.05 Å, 2/3 at 7.01 Å and 1/3 at 7.07 Å, −3.3; none at 4.05 Å, none at 7.01 Å and all at 7.07 Å, −2.9; parallel, 0. The differences below zero are too small for those runs to tell, and weren't followed up. The list leaves out further states, from −2.5 up.", "Band gap (vdW-DF2): none, so it is a metal. The density of states at the Fermi level, averaged over about 0.1 eV, is 1.24 per eV per atom. Its spin polarisation is 65%, in favour of the minority spin. It isn't a half-metal: the majority spin has a gap of 2.86 eV, but the Fermi level lies 0.21 eV below it."]}, "run_times": {"this_calculation": ["VASP, vdW-DF2 single point, 13 runs: from 34 s (4 atoms, 64 k-points, spin-polarised, light settings) to 24 min (8 atoms, 800 k-points, spin-polarised) on 16 vCPUs, summing to 49 min.", "VASP, vdW-DF2 single point, 6 runs (16 atoms, spin-polarised): from 3.7 min (64 k-points, light settings) to 34 min (400 k-points) on 32 vCPUs, summing to 61 min.", "The learned potential PET-OMat, finite-difference Hessian to precondition DFT's relaxation, 5 runs: from 7 s (4 atoms) to 14 s (16 atoms) on 4 vCPUs (Intel Xeon), summing to 49 s.", "VASP, vdW-DF2 relaxation, 4 runs (4 atoms, spin-polarised): from 4.1 min (196 k-points, 5 steps) to 8.5 min (1,323 k-points, 3 steps) on 16 vCPUs, summing to 24 min.", "VASP, vdW-DF2 relaxation (16 atoms, 60 k-points, spin-polarised, 7 steps): 35 min on 32 vCPUs (AMD EPYC).", "VASP, vdW-DF2 single point with band energies (4 atoms, 1,600 k-points, bands at 205 k-points, spin-polarised): 3.5 min on 16 vCPUs (Intel Xeon).", "Together these used 72 vCPU-hours."]}}